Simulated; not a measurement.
{"formula": "Na3CoPd3O8", "space_group": "C2/m", "property": "magnetic ground state among collinear orders", "method": {"name": "r²SCAN+U (U = 2.3 eV on Co)", "program": "dft", "known_error": "On oxides and halides with a U in our tests, it told rightly whether a magnet has a net moment or is an antiferromagnet in 158 of 184, missed measured ordered moments by 0.3 μB on average, and gave an order to 10 of 11 that really have none. Its competing phases and elements may have used any of our builds. Put on one zero, their energies agreed within 0.13 meV per atom in nine of ten, but about one magnetic run in fifty ended in another state."}, "notes": ["The moments are spins alone, and a site's is that within a sphere whose radius is about 0.4 of its atom's shortest bond.", "A label such as Pd1 counts that element's sites, in the structure's order."], "caution": "Some of these results are doubtful; see the notes after them.", "values": {"magnetic_order": "antiferromagnetic", "kind_of_order_is_decided_in_this_method": true, "net_moment_μB_per_formula_unit": 0.0, "site_moments_μB": {"Co": [2.58, -2.58], "Pd1": [0.55, -0.55], "O1": [0.05, -0.05], "O2": [0.15, -0.15], "O3": [0.06, -0.06]}, "list_of_orders_from_another_structure_or_filling": [{"order": "the ground state's order (spins opposed in all of the Co–Co pairs at 6.05 Å and none at 6.33 Å)", "energy_meV_per_magnetic_atom": -90}, {"order": "spins opposed in none of the Co–Co pairs at 6.05 Å and all at 6.33 Å", "energy_meV_per_magnetic_atom": -0.5}, {"order": "parallel spins", "energy_meV_per_magnetic_atom": 0}, {"order": "parallel spins on Co with Pd1 opposed", "energy_meV_per_magnetic_atom": 11.2}]}, "structure": {"cell": {"a": 10.894, "b": 6.048, "c": 6.334, "beta": 123.19}, "sites": [["Na", "2a", 0, 0, 0], ["Na", "4e", 0.25, 0.25, 0], ["Co", "2c", 0, 0, 0.5], ["Pd", "2d", 0, 0.5, 0.5], ["Pd", "4f", 0.25, 0.25, 0.5], ["O", "4i", 0.2358, 0, 0.6984], ["O", "4i", 0.2476, 0, 0.2847], ["O", "8j", 0.028, 0.2527, 0.3134]], "relaxed_in": "r²SCAN+U (U = 2.3 eV on Co)", "starting_structure": "a calculated one from the Alexandria database"}, "ground_state": {"method": "r²SCAN+U", "program": "dft", "energy_above_hull_meV_per_atom": 62}, "notes_on_the_results": {"notes": ["By their coarse meshes of k-points, the list's energies can be several meV off.", "The runs in the list of orders had another structure, spin state or filling of the orbitals than the ground state, so their energies don't measure the coupling of its spins.", "Spins are opposed in half of the Co–Pd1 pairs at 3.02 Å. The spins form (110) layers 2.5 Å apart, two up and two down. With its spins parallel, the net moment is 4.00 μB per formula unit, which counts the spin outside the spheres too.", "This is the lowest state found from 32 collinear starts. The list's distances and energies, per magnetic atom, are from rougher runs with fewer k-points, on one structure close to the final one. With the two compared states relaxed and with the full k-points, this state lies 5.8 meV per magnetic atom below parallel spins. The list leaves out further states, from +10.6 up. The atoms that count as magnetic here are all of the Co and 1/3 of the Pd.", "Parallel spins gain 80 meV per magnetic atom when they are relaxed from the opposed order's symmetrised structure and larger moments. That shifts atoms by up to 0.24 Å, and the gain includes any tilts or other moves that come with it. The comparison of the orders is with that state.", "The electrons with a U may settle in several states, and this is the lowest that a search found in this cell.", "The crystal has moments on Pd, which has no U, and in our tests on such compounds the gap in r²SCAN+U was typically a third of HSE06's."]}}